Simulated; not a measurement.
{"material": "amorphous TiO₂", "defect": "F in place of O", "method": "These results are calculated by density functional theory, in the hybrid HSE06 unless a key names another functional. The film is modelled by 6 periodic cells, with no surface, which were chosen from 8 for a low energy and a wide gap. First the learned potential PET-MAD-S 1.6 quenched them from the melt at about 50 K/ps, with springs to keep hot anions from pairing. r²SCAN then aged each by keeping whichever of over 100 local disturbances lowered it, and r²SCAN+rVV10 relaxed it to zero stress. Plain r²SCAN then relaxed its atoms once more. Each site is a random O atom of a cell. The film only relaxes about the defect, and isn't melted or annealed with it, so an impurity that was there during growth may be bonded otherwise. Our plane-wave PAW DFT code relaxed each charge at fixed volume and spin, first in r²SCAN (500 eV) from distorted starts and from the neighbouring charges' structures, and then in HSE06 (450 eV) from the best of those, at Γ. Spin–orbit coupling and zero-point motion are left out. Charged cells have Kumagai and Oba's correction, and vertical levels that of Gake et al., both in our own code, with the film's dielectric constants from perturbation theory in r²SCAN, at Γ in one to three of its cells.", "known_error": "In our tests, mostly on vacancies, H and main-group guests in oxides and nitrides, a site's thermodynamic level in HSE06 moved by 0.05 eV in VASP at the same structures (root mean square), by 0.2 in a cell four times as large, and by 0.2 with 60% more starts, which moved a mean of six sites by 0.1. Most hardly moved, and a few by 1 eV or more. Those starts moved HSE06's vertical levels by 0.4 eV, and formation energies in both HSE06 and r²SCAN by 0.2, apart from two sites in Si₃N₄. Where we compared them, HSE06's gaps of such cells lay from about 1.5 eV under measured ones (SiO₂ and AlN) to about 1 over (Nb₂O₅), so whether a level near an edge is in a real film's gap isn't settled.", "check_against_measurements": "In HSE06, eleven vertical levels in amorphous oxides were 0.9 eV from measured absorption, photoemission and detrapping energies (root mean square), which misses our bar of 0.6, though an absorption also has the attraction that these leave out. The error in a change was 1.2 eV, against 2.1 for predicting none. HSE06's thermodynamic levels in two silicate glasses failed against redox potentials in melts: under 80% of pairs were in order, and changes were worse than predicting none. A melt compensates each charge and these cells don't, and the errors follow the defect's charge, by about 1 eV for each unit.", "definitions": "A level is the Fermi level at which two relaxed charges are equal in energy, whatever barrier lies between them. A vertical level keeps the atoms of its first charge, and has no attraction between electron and hole. Each method's edges are its own highest filled and lowest empty levels of the same cell with nothing added. They can be tail states, and they and the film's own traps can lie on the miscoordinated atoms that a fast quench leaves. U is the level at which a charge gains an electron less that at which it loses one. It is given only at sites where every carrier is on or beside the defect, so its mean needn't be the difference of the mean levels. A carrier counts as spread if under about half of it lies in a sphere of 15 atoms' volume. So small a cell can't hold a shallow, hydrogen-like state. A state with no unpaired electron is spin-restricted. Each method has its own state of each charge, which is the lowest that it found, except that one with a spread carrier has to be 0.7 eV lower to count, and one with a carrier trapped elsewhere 0.5 eV. Charges that weren't tried can be lower, as the film itself can trap further carriers. A bond is any contact within 0.45 Å of the covalent radii's sum that no third atom bridges at over 80°. Formation energies have the Fermi level at the method's own valence edge, and exchange atoms with F₂ molecules and O₂ molecules. They leave out what the glass itself gained, where undoing the defect shows a gain. An atom's spin or share is that in its Voronoi cell.", "charges_tried": ["+1", "0", "−1"], "site": "5 of 6", "place_angstrom": [8.81, 9.53, 0.02], "bonds_of_the_O_that_was_there_in_r2scan": "Ti at 1.81, Ti at 1.92 Å", "the_host_cells_atoms_by_number_of_bonds_in_r2scan": {"O": {"2": 16, "3": 49, "4": 7}, "Ti": {"5": 12, "6": 21, "7": 3}}, "structure_before_relaxing_made_from_the_r2scan_host": {"lattice_angstrom": [[10.598, 0.088, -0.123], [0.089, 10.547, -0.091], [-0.128, -0.089, 11.126]], "positions_angstrom": {"O1": [3.13, 9.48, 5.54], "O2": [3.75, 8.34, 9.42], "O3": [0.63, 1.91, 8.08], "O4": [7.34, 2.26, 3.4], "O5": [7.53, 2.37, 9.15], "O6": [6.27, 10.16, 5.37], "O7": [8.12, 7.13, 4.63], "O8": [8.92, 0.26, 5.01], "O9": [9.63, 1.46, 10.42], "O10": [5.44, 4.07, 9.72], "O11": [1.95, 5.38, 2.14], "O12": [6.67, 7.08, 6.96], "O13": [5.39, 8.2, 3.67], "O14": [3.64, 4.04, 0.66], "O15": [0.79, 0.66, 3.8], "O16": [9.02, 5.43, 6.49], "O17": [6.1, 1.52, 6.97], "O18": [10.34, 7.64, 5.94], "O19": [7.91, 5.31, 10.35], "O20": [2.17, 3.1, 3.22], "O21": [5.11, 6.12, 11.08], "O22": [2.23, 6.89, 5.01], "O23": [5.13, 3.42, 3.04], "O24": [3.52, 4.98, 4.67], "O25": [7.21, 5.79, 2.03], "O26": [8.35, 9.03, 6.47], "O27": [0.64, 10.0, 6.58], "O28": [6.01, 10.56, 2.42], "O29": [3.5, 0.93, 7.66], "O30": [9.66, 4.08, 8.82], "O31": [0.9, 4.98, 6.38], "O32": [2.56, 6.31, 10.87], "O33": [4.18, 6.16, 2.51], "O34": [1.37, 2.35, 0.89], "O35": [4.38, 1.67, 1.07], "O36": [5.25, 1.43, 9.38], "O37": [9.12, 7.21, 8.45], "O38": [0.69, 5.95, 9.11], "O39": [3.6, 5.98, 8.48], "O40": [7.16, 1.04, 0.64], "O41": [3.0, 0.09, 2.86], "O42": [9.89, 7.13, 0.0], "O43": [0.43, 8.78, 4.14], "O44": [6.05, 5.76, 4.3], "O45": [0.76, 10.27, 1.14], "O46": [2.78, 3.23, 9.5], "O47": [1.81, 7.35, 7.38], "O48": [5.58, 9.85, 10.35], "O49": [8.08, 4.43, 4.51], "O50": [7.53, 10.13, 8.44], "O51": [6.28, 7.63, 9.26], "O52": [3.29, 3.84, 7.0], "O53": [4.33, 6.8, 6.23], "O54": [10.52, 4.6, 0.42], "O55": [8.95, 1.49, 7.19], "O56": [2.75, 0.55, 10.2], "O57": [6.61, 8.27, 1.22], "O58": [4.0, 8.55, 0.94], "O59": [9.91, 2.73, 2.27], "O60": [2.97, 8.24, 3.13], "O61": [1.12, 8.0, 1.58], "O62": [0.93, 8.61, 9.83], "O63": [8.27, 8.79, 3.0], "O64": [1.73, 1.91, 5.9], "O65": [6.5, 4.29, 7.0], "O66": [9.08, 0.44, 2.24], "O67": [4.9, 9.3, 7.54], "O68": [9.97, 2.68, 5.0], "O69": [6.81, 3.5, 1.24], "O70": [4.1, 1.34, 4.84], "O71": [-0.13, 4.94, 3.57], "Ti72": [7.53, 0.26, 6.55], "Ti73": [-0.62, 4.42, 5.19], "Ti74": [2.81, 5.58, 6.51], "Ti75": [0.62, 4.04, 2.14], "Ti76": [2.39, 1.54, 4.17], "Ti77": [2.83, 2.16, 11.14], "Ti78": [10.36, 1.41, 0.96], "Ti79": [6.63, 4.93, 0.08], "Ti80": [4.56, 0.14, 6.1], "Ti81": [7.0, 7.32, 3.13], "Ti82": [5.91, 1.85, 1.92], "Ti83": [4.88, 7.5, 7.9], "Ti84": [9.0, 1.65, 3.63], "Ti85": [9.2, 8.66, 4.8], "Ti86": [9.77, 5.48, 10.18], "Ti87": [9.52, 2.36, 8.8], "Ti88": [4.16, 10.36, 9.14], "Ti89": [2.43, 2.4, 7.66], "Ti90": [1.58, 8.54, 5.8], "Ti91": [3.72, 4.79, 10.17], "Ti92": [6.8, 0.66, 9.95], "Ti93": [6.84, 4.29, 3.14], "Ti94": [7.78, 9.87, 1.47], "Ti95": [1.46, 9.57, 2.8], "Ti96": [2.67, 6.98, 1.54], "Ti97": [10.57, 8.75, 0.02], "Ti98": [10.46, 6.39, 7.28], "Ti99": [7.19, 5.58, 5.88], "Ti100": [4.5, 9.42, 2.48], "Ti101": [0.01, 1.09, 6.36], "Ti102": [2.07, 7.3, 9.3], "Ti103": [7.72, 8.19, 8.07], "Ti104": [3.97, 6.92, 4.31], "Ti105": [6.11, 2.94, 8.19], "Ti106": [3.55, 4.41, 2.94], "Ti107": [5.35, 7.99, 10.91], "F108": [8.81, 9.53, 0.02]}}, "gap_in_hse06_ev": 4.22, "gap_in_r2scan_ev": 2.98, "levels": [{"charges": "+1/0", "above_valence_edge_in_hse06_ev": 3.44, "below_conduction_edge_in_hse06_ev": 0.77, "above_valence_edge_in_r2scan_ev": 2.81, "notes_on_hse06": ["Here the spin changes on the atoms beside the F, and hardly on the F itself."]}, {"charges": "0/−1", "above_valence_edge_in_hse06_ev": 3.64, "below_conduction_edge_in_hse06_ev": 0.58, "above_valence_edge_in_r2scan_ev": 2.91, "notes_on_hse06": ["Here a carrier lies mainly on the film's atoms beyond the defect's first neighbours at charge −1, in a trap that the film has anyway or that the defect made."]}], "vertical_levels": [{"from_charge": "0", "to_charge": "+1", "above_valence_edge_in_hse06_ev": 2.44, "below_conduction_edge_in_hse06_ev": 1.77}], "states_in_hse06": [{"charge": "+1", "unpaired_electrons": 0, "lowest_of_the_charges_tried_at_fermi_levels": "below 3.44 eV", "formation_energy_in_hse06_ev": -3.99, "formation_energy_in_r2scan_ev": -3.17, "correction_included_in_hse06_ev": 0.04, "bonds_of_the_added_F": "Ti at 2.01, Ti at 2.05 Å", "unpaired_electrons_tried_in_either_method": [0], "starts": {"HSE06": 1, "r²SCAN": 6}, "largest_force_ev_per_angstrom": 0.026, "relaxed_positions_of_atoms_that_moved_over_0.15_angstrom": {"Ti94": [7.62, 9.9, 1.63]}}, {"charge": "0", "unpaired_electrons": 1, "carriers": "on or beside the defect", "lowest_of_the_charges_tried_at_fermi_levels": "above 3.44 eV and below 3.64 eV", "formation_energy_in_hse06_ev": -0.55, "formation_energy_in_r2scan_ev": -0.36, "bonds_of_the_added_F": "Ti at 1.96, Ti at 2.10 Å", "atoms_with_most_spin": [{"atom": "Ti94", "spin": 0.82, "from_the_added_atom_angstrom": 2.1, "bonds": "O at 1.95, O at 1.99, O at 2.02, O at 2.02, O at 2.03, F at 2.10 Å"}], "other_minima": [{"uncorrected_energy_over_this_in_hse06_ev": 0.61, "unpaired_electrons": 1}], "unpaired_electrons_tried_in_either_method": [1], "starts": {"HSE06": 3, "r²SCAN": 8}, "largest_force_ev_per_angstrom": 0.029, "relaxed_positions_of_atoms_that_moved_over_0.15_angstrom": {"Ti94": [7.65, 9.93, 1.6]}}, {"charge": "−1", "unpaired_electrons": 2, "carriers": "some trapped elsewhere in the film", "lowest_of_the_charges_tried_at_fermi_levels": "above 3.64 eV", "formation_energy_in_hse06_ev": 3.09, "formation_energy_in_r2scan_ev": 2.55, "correction_included_in_hse06_ev": 0.03, "bonds_of_the_added_F": "Ti at 1.96, Ti at 2.10 Å", "atoms_with_most_spin": [{"atom": "Ti94", "spin": 0.82, "from_the_added_atom_angstrom": 2.1, "bonds": "O at 1.95, O at 1.99, O at 2.02, O at 2.02, O at 2.03, F at 2.10 Å"}, {"atom": "Ti74", "spin": 0.8, "from_the_added_atom_angstrom": 7.6, "bonds": "O at 1.98, O at 2.04, O at 2.06, O at 2.11, O at 2.13, O at 2.23, O at 2.23 Å"}], "other_minima": [{"uncorrected_energy_over_this_in_hse06_ev": 0.72, "unpaired_electrons": 0}], "unpaired_electrons_tried_in_either_method": [0, 2], "starts": {"HSE06": 2, "r²SCAN": 13}, "largest_force_ev_per_angstrom": 0.015, "relaxed_positions_of_atoms_that_moved_over_0.15_angstrom": {"Ti94": [7.65, 9.92, 1.6], "F108": [8.94, 9.58, -0.02]}}]}